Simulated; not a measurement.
{"material": "amorphous Zn₅₂Ge₂₈W₂₀ oxide", "nominal_atomic_percent": {"Ge": 10.45, "O": 62.69, "W": 7.46, "Zn": 19.4}, "how_its_cells_were_made": "The learned potential PET-MAD-S 1.6 cooled 6 melts of about 100 atoms (starting temperature 3000 to 3400 K) at 65 to 76 K/ps, with its pressure corrected to DFT's, to 45% of their starting temperature, and then to 300 K in a few ps. VASP, in r²SCAN+rVV10 without spin, then relaxed each glass's atoms and volume at 0 K. Springs kept the hot anions from pairing. So fast a quench leaves more disorder than a real glass has, and the composition may really crystallise or unmix.", "cell": "Number 2 of 6. One cell's values scatter about the glass's.", "atoms_in_the_cell": {"Ge": 10, "O": 64, "W": 8, "Zn": 20}, "structure": {"method": "A learned potential's quench, last relaxed in r²SCAN+rVV10 by our DFT code.", "cubic_cell_side_angstrom": 11.068, "positions_angstrom": {"Ge": [[0.79, 5.41, 3.68], [6.87, 3.2, 4.6], [10.02, 1.7, 6.79], [7.67, 10.12, 8.68], [2.02, 9.01, 8.59], [2.2, 4.7, 0.71], [2.95, 0.65, 7.04], [7.84, 5.85, 6.16], [0.88, 1.0, 9.26], [8.81, 1.94, 9.58]], "O": [[10.46, 5.62, 9.45], [3.43, 3.78, 10.65], [1.3, 5.8, 2.02], [10.26, 4.65, 3.66], [5.82, 6.11, 10.24], [5.24, 9.18, 6.11], [7.42, 10.18, 4.7], [7.01, 10.94, 7.29], [5.35, 7.19, 3.85], [2.12, 0.19, 2.11], [9.27, 5.01, 0.86], [4.71, 1.16, 10.31], [8.12, 8.63, 0.24], [9.0, 10.28, 2.37], [7.76, 4.09, 5.82], [10.9, 0.42, 7.74], [8.08, 0.35, 9.85], [0.5, 9.1, 2.08], [2.3, 1.58, 8.4], [10.63, 2.28, 9.44], [10.74, 1.66, 2.66], [3.44, 8.1, 8.98], [3.34, 3.45, 6.45], [4.89, 10.96, 4.08], [1.98, 4.41, 4.44], [1.4, 5.44, 7.39], [8.56, 1.96, 7.75], [7.92, 3.01, 3.21], [1.3, 10.26, 9.66], [4.1, 5.21, 2.09], [8.16, 6.7, 4.67], [6.57, 6.31, 7.18], [3.57, 6.45, 5.75], [9.48, 7.56, 2.45], [10.54, 10.52, 0.39], [3.25, 2.06, 4.0], [10.41, 9.3, 5.2], [6.28, 3.35, 0.13], [9.58, 1.24, 5.18], [5.37, 4.06, 4.21], [8.97, 2.33, 0.34], [0.67, 3.85, 0.17], [2.33, 6.16, 10.84], [9.44, 6.22, 6.91], [5.71, 3.18, 8.53], [1.87, 0.84, 5.68], [2.5, 9.01, 0.45], [4.05, 5.37, 8.33], [5.04, 2.37, 2.11], [11.01, 3.12, 6.53], [10.66, 7.93, 11.01], [1.42, 1.1, 11.0], [5.31, 7.77, 1.18], [2.86, 9.98, 7.39], [6.29, 9.18, 9.23], [4.67, 0.78, 6.81], [0.6, 8.25, 7.94], [0.53, 6.91, 4.51], [9.06, 9.1, 8.32], [8.57, 3.78, 9.48], [6.56, 1.69, 5.41], [7.05, 5.57, 2.15], [2.69, 9.25, 4.24], [2.45, 3.4, 1.93]], "W": [[3.06, 5.16, 6.86], [5.95, 10.77, 5.46], [1.37, 10.33, 0.77], [4.02, 3.32, 3.07], [4.93, 2.85, 10.19], [9.56, 8.86, 1.25], [5.47, 6.43, 2.29], [10.05, 4.29, 10.54]], "Zn": [[6.47, 1.82, 7.39], [10.53, 9.66, 7.08], [9.84, 2.77, 3.89], [1.69, 2.77, 5.46], [4.86, 8.99, 7.97], [1.26, 7.42, 0.86], [2.88, 0.05, 3.99], [0.92, 8.77, 4.02], [10.67, 4.86, 7.27], [10.2, 7.66, 9.15], [6.52, 7.83, 10.61], [9.88, 7.43, 5.27], [1.1, 2.1, 1.58], [3.97, 6.52, 9.99], [7.67, 3.55, 1.39], [8.82, 5.82, 3.01], [9.53, 0.86, 1.43], [6.12, 5.19, 8.6], [9.27, 10.58, 4.28], [3.98, 8.14, 4.95]]}}, "density": {"method": "The volume that VASP's r²SCAN+rVV10 gave after the learned potential's quench.", "known_error": "It was 4% from the measured density (root mean square) in 45 oxide glasses and dense films.", "g_per_cm3": 5.55}, "thermal_conductivity": {"method": "Calculated by the harmonic theory of Allen and Feldman, in r²SCAN+rVV10 without spin, by our plane-wave PAW DFT code. That relaxed the cell's atoms again at its volume, to 0.003 eV/Å, and found its force constants by perturbation theory, at 500 eV and Γ. They were interpolated to 4×4×4 wavevectors, with the long-ranged forces of the Born charges. A mode's diffusivity sums its couplings to the others by the heat flux, and we gave that sum's delta function a Gaussian's standard deviation of 0.98 meV, which is four spacings of the lower half of the modes. The modes have Bose–Einstein statistics, and the structure is frozen at every temperature. Anharmonicity, the long free paths of sound waves, any electrons' heat and a film's interfaces are left out.", "known_error": "It usually reads low, and it failed its check on films. For about 55 bulk oxide glasses at room temperature, it gave a median 0.8 of the measured value, and 0.65 to 1.1 for eight in ten. About a quarter of those were measured as diffusivities, which we multiplied by our own heat capacities. For 19 oxide and nitride films the median was 0.8 too, but that range was 0.5 to 1.6, and it predicted the changes between one laboratory's films no better than assuming none. In–Zn and In–Ga–Zn oxides read 0.45 to 0.75, and no oxide of Hf or Zr could be checked. Other temperatures are nearly unchecked, and the cold values can be much lower still, as Si₃N₄'s was at 100 K.", "at_300_k_w_per_m_k": 0.561, "along_x_y_and_z_at_300_k_w_per_m_k": [0.573, 0.536, 0.575], "by_temperature_w_per_m_k": {"100 K": 0.357, "150 K": 0.443, "200 K": 0.497, "250 K": 0.534, "300 K": 0.561, "400 K": 0.596, "500 K": 0.617, "600 K": 0.63}}, "dielectric_response": {"method": "Perturbation theory in r²SCAN+rVV10 by our DFT code, on a shifted 2×2×2 mesh, with the ions' part from the harmonic modes at Γ. One soft mode can dominate that part in a cell.", "known_error": "These weren't themselves checked against measurements. In 356 oxide cells both constants were a median 2% above those of a method in VASP, whose static constant erred by about 25% against measured oxides. That one was 1.6 to 1.8 times too high for five of nine films with much La or Zr, and only 0.4 to 0.6 of the four highest measured constants, those of Nb₂O₅, SrTa₂O₆, LaLuO₃ and a bismuth borate.", "electronic_dielectric_constant": 3.57, "static_dielectric_constant": 11.4, "mean_born_charges_e": {"Ge": 3.51, "O": -1.85, "W": 4.79, "Zn": 2.24}}, "run_times": ["r²SCAN+rVV10 relaxation, perturbation theory with a field and Allen–Feldman sums in our DFT code (102 atoms): 619 s on 16 vCPUs (AMD EPYC)."]}